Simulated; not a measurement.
{"formula": "Cs2TlCrBr6", "space_group": "Fm-3m", "property": "Bader charges", "method": {"name": "r²SCAN+U+rVV10 (U = 1 eV on Cr), with Bader's analysis of the density", "program": "our DFT code", "known_error": "In our tests on over 100 crystals, our DFT code's and VASP's mean charges of an element differed by 0.01 e in the median, and by about 0.3 e at most, in perchlorates, where our DFT code's match a calculation with all the electrons."}, "notes": ["A Bader charge is not an oxidation state: in a salt it's usually smaller, and in an alloy it also counts how the atoms share the space.", "Our own script averages the atoms' charges, and gives any maximum of the density on a bond between two like atoms of a non-metal or metalloid to those atoms.", "The values leave out spin–orbit coupling.", "The remaining notes are on the crystal's structure and ground state.", "In our tests on five chlorides and bromides, the gap in r²SCAN with a U was up to 1.5 eV too narrow.", "With spin–orbit coupling a gap in r²SCAN+U+rVV10 is usually too narrow, so it needn't be nearer the real one than the gap without.", "r²SCAN+U+rVV10 can choose the wrong magnetic order, or give one to a crystal that really has none."], "values": {"mean_charges_e": {"Cs": 0.87, "Tl": 0.71, "Cr": 1.48, "Br": -0.66}, "mean_basin_volumes_Å3": {"Cs": 41.1, "Tl": 27.8, "Cr": 10.2, "Br": 38.1}}, "structure": {"cell": {"a": 11.178}, "sites": [["Cs", "8c", 0.25, 0.25, 0.25], ["Tl", "4a", 0, 0, 0], ["Cr", "4b", 0.5, 0.5, 0.5], ["Br", "24e", 0.2747, 0, 0]], "relaxed_in": "r²SCAN+U+rVV10 (U = 1 eV on Cr)", "starting_structure": "a calculated one from the Alexandria database"}, "ground_state": {"method": "r²SCAN+U+rVV10", "program": "our DFT code", "energy_above_hull_meV_per_atom": 21, "magnetic_order": "antiferromagnetic"}, "run_times": {"this_property": ["Our DFT code, r²SCAN+U+rVV10 single point with Bader charges (20 atoms, 64 k-points, spin-polarised): 41 s on 16 vCPUs (Intel Xeon)."]}}